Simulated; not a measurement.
{"formula": "RbYPuCl6", "space_group": "P-31c", "property": "relaxed structure and formation energy", "method": {"name": "r²SCAN+U (U = 1 eV on Pu)", "program": "dft", "known_error": "On 18 oxides and halides of Np and Pu in our tests, each left out of the fit of its elements' energies, it missed measured formation enthalpies by 0.04 eV per atom on average, but, partly against estimated enthalpies, it put some halides 0.05 to 0.27 too low."}, "notes": ["A learned potential took the relaxation's first steps, and DFT finished it. No distortion of lower symmetry was looked for, except any that an order of spins or orbitals brings, so the crystal may be unstable against one.", "The values with spin–orbit coupling rest on a further run, with no atom moved and the spins started along c. All the others leave it out.", "The hull is built from a list of measured and predicted phases of these elements, in the same method. Most of those were relaxed by a learned potential and then loosely by DFT, which in a few left the potential's cell as it was.", "The energies of the metals with a U, and of O₂, F₂ and Cl₂, each have a shift that is fitted to measured formation enthalpies.", "The density takes Pu's mass number as 244.", "The formation energy is relative to bcc Rb, hcp Y (ferromagnetic in r²SCAN, unlike the real metal; the moments lower that metal by about 40 meV per Y atom), Pu's fitted energy and Cl₂'s fitted energy.", "Our list of phases has no other structure of this formula, so none was compared.", "The moments on plutonium are the spins alone, without the orbital moment, which opposes the spin and is usually as large or larger. The real moments on plutonium, and their order, may be quite different, or they may vanish. With five 5f electrons plutonium's real moment is about 1 μB at most, and with six it is zero, so a larger spin here doesn't mean a larger real moment.", "Plutonium has no stable isotope, so this crystal is radioactive.", "The formation energy isn't corrected for spin–orbit coupling.", "In our tests on NpO₂ and PuO₂, the gap in r²SCAN+U was 0.9 to 1.4 eV too narrow (against the measured gaps in McCleskey et al., J. Appl. Phys. 113, 013515, 2013).", "With spin–orbit coupling a gap in r²SCAN+U is usually too narrow, so it needn't be nearer the real one than the gap without.", "r²SCAN+U can choose the wrong magnetic order, or give one to a crystal that really has none."], "caution": "Some of these results are doubtful; see the notes after them.", "values": {"formation_energy_eV_per_atom": -2.442, "energy_above_hull_meV_per_atom": 17, "band_gap_eV": 1.0, "gap_is_direct": true, "least_direct_gap_eV": 1.0, "density_g_per_cm3": 3.32, "volume_Å3_per_atom": 35.09, "magnetic_order": "ferromagnetic", "kind_of_order_is_decided_in_this_method": false, "net_moment_μB_per_formula_unit": 6.0, "band_gap_with_spin_orbit_eV": 0.67, "dimensions_of_bonding": 3, "is_polar": false, "nearest_neighbours_Å": {"Y–Cl": 2.65, "Pu–Cl": 2.87, "Rb–Cl": 3.31}, "neighbours": {"Rb": "6 Cl at 3.31 Å [RbCl₆ octahedron]", "Y": "6 Cl at 2.65 Å [YCl₆ octahedron, angles 85 to 95°]", "Pu": "6 Cl at 2.87 Å [PuCl₆ octahedron, angles 77 to 95°]", "Cl": "1 Y at 2.65 Å, 1 Pu at 2.87 Å and 1 Rb at 3.31 Å"}, "lowest_mixture_of_other_formulas": [{"formula": "RbY2Cl7", "space_group": "Pnma", "share_of_atoms": 0.37, "formation_energy_eV_per_atom": -2.588, "structure_is_from": "the Materials Project"}, {"formula": "Pu2Cl5", "space_group": "C2/c", "share_of_atoms": 0.311, "formation_energy_eV_per_atom": -2.451, "structure_is_from": "OQMD"}, {"formula": "Rb2YCl5", "space_group": "Pnma", "share_of_atoms": 0.296, "formation_energy_eV_per_atom": -2.49, "structure_is_from": "Alexandria"}, {"formula": "Pu", "share_of_atoms": 0.022}], "energy_above_that_mixture_meV_per_atom": 17}, "structure": {"cell": {"a": 7.27, "c": 13.801}, "sites": [["Rb", "2b", 0, 0, 0], ["Y", "2c", "1/3", "2/3", 0.25], ["Pu", "2d", "2/3", "1/3", 0.25], ["Cl", "12i", 0.0228, 0.3806, 0.1398]], "relaxed_in": "r²SCAN+U (U = 1 eV on Pu)", "before_relaxation": {"source": "a calculated one from the Alexandria database", "space_group": "P-31c", "cell": {"a": 7.198, "c": 14.432}, "sites": [["Rb", "2b", 0, 0, 0], ["Y", "2c", "1/3", "2/3", 0.25], ["Pu", "2d", "2/3", "1/3", 0.25], ["Cl", "12i", 0.017, 0.3781, 0.1427]]}}, "notes_on_the_results": {"notes": ["Through its 6 Cl, Y shares edges with 3 Pu. Through its 6 Cl, Pu shares edges with 3 Y. That count leaves out Rb.", "The lowest calculated mixture of competing phases rests on the fitted energy of Pu, with which that metal's compounds can be off by 1 eV for each of its atoms. Alloys and other metal-rich compounds of Pu are left out in r²SCAN+U, and one of them might lower the mixture.", "The magnetic order is undecided, since the lowest states are too close to rank with confidence. The spins lie 7.3 Å or more apart and hardly couple, so they would be paramagnetic at all but the lowest temperatures.", "Occupations of the f shells' natural orbitals, out of 1 for each spin, with U = 1 eV on Pu: Pu, majority 0.99 × 4, 0.96 × 2, 0.03 and minority 0.02, 0.01 × 5, 0.00. These 5f orbitals are found without spin–orbit coupling, which would mix them, so the real states are combinations of them.", "The electrons with a U may settle in several states, and this is the lowest that a search found in this cell.", "The band gap is direct, at M. Both edges of the gap belong to the majority spin. The valence bands are as high at Γ, to within 0.01 eV."]}, "run_times": {"relaxation_and_ground_state": ["The learned potential PET-OMat, first guess at the structure, which DFT may not use (18 atoms): 10 s on 4 vCPUs (AMD EPYC).", "r²SCAN+U single point, 4 runs (18 atoms, spin-polarised): from 34 s (12 k-points, light settings) to 1.7 min (32 k-points) on 4 vCPUs, summing to 3.7 min.", "r²SCAN+U single point, 8 runs (spin-polarised): from 11 s (18 atoms, 48 k-points, light settings) to 69 s (18 atoms, 96 k-points) on 16 vCPUs, summing to 6.3 min.", "r²SCAN+U search for the lowest filling of the orbitals, 2 runs (18 atoms, spin-polarised, light settings): 26 s (4 k-points) and 38 s (2×2×2 k-mesh) on 4 vCPUs (Intel Xeon).", "r²SCAN+U relaxation, 4 runs (18 atoms, spin-polarised): from 26 s (48 k-points, 2 steps) to 2.4 min (32 k-points, 7 steps) on 16 vCPUs, summing to 6.1 min.", "r²SCAN+U single point with band energies, 3 runs (18 atoms, spin-polarised): from 12 s (12 k-points, bands at 11 k-points) to 63 s (75 k-points, bands at 30 k-points) on 16 vCPUs, summing to 1.9 min.", "r²SCAN+U+SOC single point with band energies, 2 runs (18 atoms, 12 k-points): 3.1 min (bands at 11 k-points) and 16 min (with a search for the band edges over many further k-points) on 16 vCPUs (Intel Xeon).", "Together these used 9.3 vCPU-hours."]}}